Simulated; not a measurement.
{"series": "Guests making the same hops into vacancies of amorphous Ta₃₉Al₁₄N₄₇, in which only the guest changes", "guest": "Re", "host": "amorphous Ta₃₉Al₁₄N₄₇", "what": "One Re atom on a site of Ta, hopping into a vacancy of that site's element beside it. A real glass needn't diffuse by vacancies, which can close up, above all when it's warm.", "method": "Plane-wave PAW DFT in our DFT code, in neutral cells at the host's own lattice, with a Gaussian smearing of 0.1 eV and no vibrational terms. r²SCAN relaxed the atoms to about 0.025 eV/Å, and ran climbing-image elastic bands to 0.06, at the one k-point (¼, ¼, ¼) and without the program's default test that a top has only one unstable direction. Its energies are single points with a search for lower electronic states, on a shifted 2×2×2 mesh, with a smooth cutoff centred on 510 eV, and are extrapolated to no smearing. PBEsol and RPBE have the same structures, scaled to the host's volume in that functional, with no relaxation or search of their own, so a very low barrier can come out negative. They start from r²SCAN's state, or for a foreign guest from V to Ni afresh, with a moment on it.", "search": "The learned potential PET-MAD-S 1.6 tried 24 random vacancies, each with up to three of its nearest like atoms. 22 stayed open at both ends of a hop with a barrier, and each took its easiest such hop. r²SCAN ran 12 of them for the host's own atom, and these are among those that it confirmed. So they aren't a fair sample of all its sites, and probably favour that atom over a guest. A guest starts from that atom's band. The potential also relaxed three bowed paths for it, and r²SCAN ran the lowest that went another way, if that was about as low. Other neighbours' hops, and the vacancy's way back round the guest, weren't tried.", "definitions": "The substitution energy is that of exchanging a host atom for the guest, with both elements as reservoirs. It and the binding count from any lower state to which the host relaxed once its atom was put back (host_settled_by_eV). A vacancy's formation energy is against its own element too. The binding is positive where the guest makes the vacancy cheaper to form. The barrier is the path's top over its start. The activation over the host's own atom is the guest's barrier, less that atom's on the same hop and less the binding. An element's reference is its crystal, relaxed in each functional: hexagonal close-packed Re; body-centred cubic Ta. A rate is (kT/h) exp(−barrier/kT), with that prefactor assumed, for a guest that is already at the start. It ignores the hop back, and so is no rate of diffusion. Neighbours lie within 0.45 Å of the sum of the two covalent radii. Charges and volumes are Bader's, and are null where the program warned of unstable basins at or beside the guest, and for Be, whose charges proved erratic. Moments are Hirshfeld's, and in a host that is otherwise no magnet a small one on the cell alone may be an artefact. atoms_near lists those within 3.6 Å of the guest, by their x, y and z from it in Å. band is at the one k-point, and gives each image's distance of the guest from its start in Å, and its energy in eV. Of the other bands, an unfinished one was usually stopped as too high, so its top is no saddle, and one to no well ends under 0.05 eV below its top. band's_warnings are the program's own codes. estimated_change_at_a_relaxed_volume_eV comes from the pressures and the bulk modulus, and isn't included in any value.", "lab_check": "This sort of host hasn't been checked. In metallic glasses, changes between guests in the main method's mean activation over the host's own atom missed those in measured activation energies of diffusion by 105% of their size.", "known_errors": "Sites differ, and one guest's barriers in one host scatter by a median 60% of their mean. A missed path leaves a barrier too high. Twice as many bowed paths from another seed moved 48 barriers by a mean of 0.000 eV (0.0% of their mean size). Going from the one k-point to the mesh moved 1309 barriers of voids and vacancies by a mean of 0.05 eV (5% of their mean size), and a 3×3×3 mesh then moved 16 voids' barriers by a mean of 0.02 eV (1% of their mean size). VASP's r²SCAN, on the same structures, differed from 23 barriers by a mean of 0.005 eV (0.5% of their mean size). The test of a top's order left 13 voids' barriers unchanged, 12 of them in metallic glasses. Three more, in trial cells of nitrides, gave no comparison, as the repeat found a lower start. No larger cell was tried.", "the_host": {"cells": "3 periodic cells with no surface, chosen from four or five for a low energy and no strong Bragg peak, though so small a cell can be partly ordered or demixed. Learned potentials quenched them from the melt (NEP89, under 1 GPa, at about 500 and 600 K/ps; PET-MAD-S 1.6 at about 200 K/ps), with springs to keep hot anions from pairing. The learned PET-MAD-S 1.6 annealed each briefly and kept whichever of 430 or more local disturbances, swaps of unlike atoms among them, lowered it, and r²SCAN relaxed it to about zero stress. Such a glass can still settle further, and a deposited film can be more porous, less pure or crystalline.", "atoms_in_a_cell": {"Al": 16, "N": 52, "Ta": 44}, "in_r²SCAN_without_spin": {"density_g_cm3": 11.05, "one_cell's_rough_bulk_modulus_GPa": 220, "states_at_the_Fermi_level_per_eV_and_atom": 0.23}}, "over_the_hops": {"on_Ta_sites": {"substitution_energy_eV": {"count": 4, "mean": {"r²SCAN": 2.24, "PBEsol": 2.2, "RPBE": 2.13}, "r²SCAN's_range": [1.32, 2.95], "r²SCAN's_standard_error": 0.34, "methods'_agreement_beyond_0.05_eV": {"on_each_member's_sign": {"agree": 4, "disagree": 0}, "on_each_pair's_order": {"agree": 6, "disagree": 0}}}, "activation_over_the_host's_own_atom_eV": {"count": 4, "mean": {"r²SCAN": 0.09, "PBEsol": -0.07, "RPBE": 0.0}, "r²SCAN's_range": [-0.86, 0.91], "methods'_agreement_beyond_0.05_eV": {"on_each_member's_sign": {"agree": 4, "disagree": 0}, "on_each_pair's_order": {"agree": 5, "disagree": 1}}}}}, "hops": [{"hop": 1, "cell": 1, "between_sites_of": "Ta", "substitution_energy_eV": {"r²SCAN": 1.32, "PBEsol": 1.31, "RPBE": 1.24}, "activation_over_the_host's_own_atom_eV": {"r²SCAN": 0.91, "PBEsol": 0.88, "RPBE": 0.91}, "barrier_of_the_host's_own_atom_eV": {"r²SCAN": 1.95, "PBEsol": 1.96, "RPBE": 1.94}, "vacancy's_formation_energy_with_no_guest_eV": {"r²SCAN": 3.14, "PBEsol": 3.39, "RPBE": 2.72}, "in_r²SCAN": {"with_no_vacancy": {"distance_from_the_site_Å": 0.3, "neighbours": {"Al": {"count": 1, "shortest_Å": 3.16, "mean_Å": 3.16}, "N": {"count": 3, "shortest_Å": 2.07, "mean_Å": 2.15}, "Ta": {"count": 11, "shortest_Å": 2.73, "mean_Å": 3.07}}, "charge_e": -0.04, "volume_Å³": 18.0, "moment_μB": 0.0}, "at_the_start": {"neighbours": {"N": {"count": 3, "shortest_Å": 2.03, "mean_Å": 2.11}, "Ta": {"count": 10, "shortest_Å": 2.84, "mean_Å": 3.05}}, "charge_e": 0.15, "volume_Å³": 18.6, "moment_μB": 0.0}, "at_the_top": {"neighbours": {"Al": {"count": 1, "shortest_Å": 2.74, "mean_Å": 2.74}, "N": {"count": 4, "shortest_Å": 2.05, "mean_Å": 2.23}, "Ta": {"count": 5, "shortest_Å": 2.71, "mean_Å": 2.98}}, "charge_e": 0.53, "volume_Å³": 19.5, "moment_μB": 0.8, "cell's_moment_μB": 0.7, "moment's_size_in_each_method_μB": {"r²SCAN": 0.8, "PBEsol": 0.0, "RPBE": 0.3}, "atoms_near": "N -1.43 -0.23 1.45; N 1.50 -0.92 -1.30; N -1.25 -1.50 -1.10; N -0.24 1.17 -2.13; Ta 1.32 2.33 0.42; Ta -1.05 1.68 1.88; Al 1.53 0.69 -2.17; Ta -1.88 -2.06 0.75; Ta 0.34 -2.44 -1.87; Ta -0.60 -0.78 3.32"}, "moving_most_across_the_top": "the guest", "at_the_end": {"neighbours": {"Al": {"count": 2, "shortest_Å": 2.78, "mean_Å": 2.92}, "N": {"count": 2, "shortest_Å": 1.97, "mean_Å": 2.02}, "Ta": {"count": 7, "shortest_Å": 2.69, "mean_Å": 2.96}}, "charge_e": -0.21, "volume_Å³": 19.5, "moment_μB": 0.0}, "jump_Å": 3.7, "neighbours_left_behind": 11, "other_atoms_that_moved_over_1_Å": [], "band": [[0.0, 0.0], [0.3, 0.5], [0.7, 1.08], [1.4, 2.28], [2.1, 1.64], [2.7, 0.69], [3.4, 0.09], [3.7, -0.35]], "moved_with_spin": false, "rise_in_the_cell's_pressure_from_start_to_top_GPa": -0.34, "estimated_change_at_a_relaxed_volume_eV": {"barrier": -0.01}}}, {"hop": 2, "cell": 1, "between_sites_of": "Ta", "doubts": ["Some of these results are doubtful; see the notes after them."], "substitution_energy_eV": {"r²SCAN": 2.44, "PBEsol": 2.4, "RPBE": 2.33}, "activation_over_the_host's_own_atom_eV": {"r²SCAN": 0.66, "PBEsol": 0.67, "RPBE": 0.53}, "barrier_of_the_host's_own_atom_eV": {"r²SCAN": 0.77, "PBEsol": 0.67, "RPBE": 0.74}, "vacancy's_formation_energy_with_no_guest_eV": {"r²SCAN": 3.38, "PBEsol": 4.07, "RPBE": 2.87}, "in_r²SCAN": {"with_no_vacancy": {"distance_from_the_site_Å": 0.1, "neighbours": {"Al": {"count": 2, "shortest_Å": 2.85, "mean_Å": 2.91}, "N": {"count": 5, "shortest_Å": 2.01, "mean_Å": 2.22}, "Ta": {"count": 7, "shortest_Å": 2.74, "mean_Å": 3.03}}, "charge_e": 0.66, "volume_Å³": 16.0, "moment_μB": 0.0}, "at_the_start": {"neighbours": {"Al": {"count": 2, "shortest_Å": 2.91, "mean_Å": 2.93}, "N": {"count": 5, "shortest_Å": 2.0, "mean_Å": 2.15}, "Ta": {"count": 6, "shortest_Å": 2.74, "mean_Å": 3.04}}, "charge_e": 1.03, "volume_Å³": 15.4, "moment_μB": 0.0}, "at_the_top": {"neighbours": {"N": {"count": 5, "shortest_Å": 1.99, "mean_Å": 2.11}, "Ta": {"count": 6, "shortest_Å": 2.64, "mean_Å": 3.15}}, "charge_e": 1.37, "volume_Å³": 14.2, "moment_μB": 0.6, "cell's_moment_μB": 0.6, "moment's_size_in_each_method_μB": {"r²SCAN": 0.6, "PBEsol": 0.0, "RPBE": 0.0}, "atoms_near": "N -0.62 1.81 0.55; N 1.20 -1.33 0.98; N -1.62 -1.09 0.73; N 2.02 0.51 -0.72; N -1.28 0.09 -1.81; Ta 2.16 0.63 1.39; Ta -0.36 -1.16 2.43; Ta -2.49 -1.43 -1.06; Al -0.05 -0.25 -3.24; Ta -2.78 0.42 1.66; N 0.77 -1.82 -2.70; Al 3.05 -0.89 -1.24; N 1.40 2.22 2.35"}, "moving_most_across_the_top": "the guest", "at_the_end": {"neighbours": {"Al": {"count": 1, "shortest_Å": 2.98, "mean_Å": 2.98}, "N": {"count": 6, "shortest_Å": 2.13, "mean_Å": 2.2}, "Ta": {"count": 5, "shortest_Å": 2.61, "mean_Å": 3.0}}, "charge_e": 1.33, "volume_Å³": 13.7, "moment_μB": 0.0}, "jump_Å": 2.85, "neighbours_left_behind": 9, "other_atoms_that_moved_over_1_Å": [], "band": [[0.0, 0.0], [0.6, 0.73], [1.3, 1.05], [1.8, 0.96], [2.1, 0.81], [2.1, 0.11], [2.5, 0.27], [2.5, 0.12], [2.7, -0.02], [2.9, -2.5], [2.9, -1.7]], "band's_warnings": ["neb_end_point"], "other_bands'_tops_eV": ["1.46"], "moved_with_spin": false, "rise_in_the_cell's_pressure_from_start_to_top_GPa": 0.76, "estimated_change_at_a_relaxed_volume_eV": {"barrier": -0.01}}, "notes_on_the_results": {"doubts": ["Between its ends the band dips 0.8 eV below both, so the barrier isn't that of leaving the lowest state on the way."]}}, {"hop": 3, "cell": 2, "between_sites_of": "Ta", "substitution_energy_eV": {"r²SCAN": 2.95, "PBEsol": 2.94, "RPBE": 2.79}, "activation_over_the_host's_own_atom_eV": {"r²SCAN": -0.34, "PBEsol": -0.94, "RPBE": -0.58}, "barrier_of_the_host's_own_atom_eV": {"r²SCAN": 1.05, "PBEsol": 1.41, "RPBE": 1.13}, "vacancy's_formation_energy_with_no_guest_eV": {"r²SCAN": 2.57, "PBEsol": 2.83, "RPBE": 1.99}, "in_r²SCAN": {"with_no_vacancy": {"distance_from_the_site_Å": 0.2, "neighbours": {"N": {"count": 6, "shortest_Å": 2.09, "mean_Å": 2.22}, "Ta": {"count": 7, "shortest_Å": 2.69, "mean_Å": 3.05}}, "charge_e": 1.16, "volume_Å³": 15.1, "moment_μB": 0.0}, "at_the_start": {"neighbours": {"N": {"count": 6, "shortest_Å": 2.01, "mean_Å": 2.15}, "Ta": {"count": 6, "shortest_Å": 2.72, "mean_Å": 3.05}}, "charge_e": 1.52, "volume_Å³": 13.6, "moment_μB": 0.0, "atoms_near": "N 0.87 -1.54 0.94; N -0.62 0.52 1.90; N -2.05 0.21 -0.22; N 0.10 2.10 -0.40; N 2.09 0.51 -0.67; N 0.27 -0.89 -2.19; Ta -1.78 -0.71 -1.94; Ta 0.89 1.39 -2.19; Ta 0.12 2.42 1.70; Ta -1.98 2.32 -0.66; Ta 2.22 -1.29 -1.82"}, "at_the_top": {"neighbours": {"N": {"count": 6, "shortest_Å": 1.93, "mean_Å": 2.15}, "Ta": {"count": 6, "shortest_Å": 2.9, "mean_Å": 3.09}}, "charge_e": 1.65, "volume_Å³": 13.9, "moment_μB": 0.0, "atoms_near": "N 0.43 -1.53 1.10; N -0.93 0.60 1.74; N -0.10 -0.57 -2.02; N 1.78 0.82 -0.89; N -0.28 2.18 -0.61; N -2.28 0.34 -0.47; Ta 0.54 1.58 -2.38; Ta -0.26 2.52 1.45; Ta 1.90 -1.10 -1.92; Ta -2.17 -0.61 -2.18; Ta 2.32 -2.05 0.65; Ta -2.40 2.40 -0.89; N 1.45 2.11 2.42"}, "moving_most_across_the_top": "the guest", "at_the_end": {"neighbours": {"N": {"count": 5, "shortest_Å": 1.8, "mean_Å": 2.03}, "Ta": {"count": 5, "shortest_Å": 2.9, "mean_Å": 3.15}}, "charge_e": 1.9, "volume_Å³": 13.3, "moment_μB": 0.0}, "jump_Å": 3.06, "neighbours_left_behind": 8, "other_atoms_that_moved_over_1_Å": [], "band": [[0.0, 0.0], [0.4], [0.8, -0.22], [0.9, -0.48], [1.0, -0.33], [1.2, -0.3], [1.4, -0.07], [2.1, -0.68], [2.4, -0.76], [2.6, -0.07], [3.1, -0.75]], "band's_warnings": ["neb_end_point"], "moved_with_spin": false, "rise_in_the_cell's_pressure_from_start_to_top_GPa": 0.02, "estimated_change_at_a_relaxed_volume_eV": {"barrier": 0.0}}}, {"hop": 4, "cell": 3, "between_sites_of": "Ta", "substitution_energy_eV": {"r²SCAN": 2.25, "PBEsol": 2.15, "RPBE": 2.17}, "activation_over_the_host's_own_atom_eV": {"r²SCAN": -0.86, "PBEsol": -0.87, "RPBE": -0.88}, "barrier_of_the_host's_own_atom_eV": {"r²SCAN": 2.09, "PBEsol": 2.01, "RPBE": 1.96}, "vacancy's_formation_energy_with_no_guest_eV": {"r²SCAN": 1.34, "PBEsol": 1.52, "RPBE": 1.1}, "in_r²SCAN": {"with_no_vacancy": {"distance_from_the_site_Å": 0.1, "neighbours": {"N": {"count": 4, "shortest_Å": 2.09, "mean_Å": 2.12}, "Ta": {"count": 8, "shortest_Å": 2.66, "mean_Å": 2.95}}, "charge_e": 0.45, "volume_Å³": 16.9, "moment_μB": 0.0}, "at_the_start": {"neighbours": {"N": {"count": 4, "shortest_Å": 2.0, "mean_Å": 2.11}, "Ta": {"count": 7, "shortest_Å": 2.86, "mean_Å": 2.97}}, "charge_e": 0.64, "volume_Å³": 17.1, "moment_μB": 0.0}, "at_the_top": {"neighbours": {"N": {"count": 2, "shortest_Å": 1.98, "mean_Å": 2.01}, "Ta": {"count": 7, "shortest_Å": 2.7, "mean_Å": 3.01}}, "charge_e": 0.16, "volume_Å³": 20.6, "moment_μB": 0.5, "cell's_moment_μB": 0.6, "moment's_size_in_each_method_μB": {"r²SCAN": 0.5, "PBEsol": 0.0, "RPBE": 0.0}, "atoms_near": "N -0.71 1.48 1.12; N 0.87 -0.25 -1.82; N -1.91 -1.71 0.78; Ta 1.77 -1.09 1.73; Ta 1.08 1.34 2.15; Ta 2.65 0.43 -0.87; Ta -2.59 1.16 0.47; Ta 1.58 -2.19 -1.05; N -0.41 -2.52 -1.71; N 2.59 2.11 0.57; Ta -0.39 -1.25 -3.22; Ta -1.10 -3.37 -0.09; N 3.41 -0.91 0.48"}, "moving_most_across_the_top": "the guest", "jump_Å": 2.38, "neighbours_left_behind": 5, "other_atoms_that_moved_over_1_Å": [], "band": [[0.0, 0.0], [0.2, 0.13], [0.3, 0.22], [0.5, 1.02], [1.6, 0.34], [2.4, -0.01], [2.3, -0.52], [2.1, -0.47], [2.3, -1.16], [2.5, -0.82], [2.4, -0.96]], "band's_warnings": ["neb_end_point"], "moved_with_spin": false, "rise_in_the_cell's_pressure_from_start_to_top_GPa": 0.22, "estimated_change_at_a_relaxed_volume_eV": {"barrier": 0.01}}}], "run_times": ["r²SCAN relaxations and elastic bands in our DFT code, for a hop into a vacancy, 4 runs (111 atoms): 35 to 70 s each on one H200.", "searches for lower electronic states, and single points in r²SCAN, PBEsol and RPBE, in our DFT code, 7 runs (111 to 112 atoms): 40 to 117 s each on one H200.", "a search for paths on the learned potential PET-MAD-S 1.6, 4 runs (111 atoms): 549 to 590 s each on 4 vCPUs (AMD EPYC).", "r²SCAN relaxations and elastic bands in our DFT code, for a hop into a vacancy, 4 runs (111 atoms): 54 to 184 s each on one H100.", "searches for lower electronic states, and single points in r²SCAN, PBEsol and RPBE, in our DFT code, 8 runs (111 to 112 atoms): 43 to 140 s each on one H100.", "r²SCAN relaxations in our DFT code, of a guest on the host's site, 4 runs (112 atoms): 190 to 242 s each on 8 vCPUs (AMD EPYC 9755).", "r²SCAN relaxation of an element's crystal in our DFT code, 2 runs (1 to 2 atoms): 11 to 13 s each on 8 vCPUs (AMD EPYC).", "PBEsol relaxation of an element's crystal in our DFT code, 2 runs (1 to 2 atoms): 8 to 9 s each on 8 vCPUs (AMD EPYC).", "RPBE relaxation of an element's crystal in our DFT code, 2 runs (1 to 2 atoms): 9 to 10 s each on 8 vCPUs (AMD EPYC)."]}